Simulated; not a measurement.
{"formula": "Zr5AlSn2", "space_group": "I4/mcm", "property": "surface energy and work function", "of": {"face": "(1 0 0)", "termination": "Zr, with Sn at 0.57 Å beneath it as cut"}, "method": {"name": "r²SCAN on a slab", "program": "dft", "known_error": "In our r²SCAN tests on four faces of Fe and Ni, work functions were 0.25 to 1.0 eV too low, and Fe's mean surface energy matched measurement; other magnets' are untested."}, "notes": ["The slab was started in the crystal's magnetic order, and no other was tried at the face.", "The surface stress is rough: in our test on one face of a metal, it went from 0.8 to 1.9 N/m with the mesh and the thickness.", "The cut breaks 25.7 Zr–Sn (2.97 to 3.24 Å) and 19.3 Zr–Zr (3.31 to 3.60 Å) bonds per nm², for the two new faces together.", "The slab is bare and stoichiometric. A learned potential (PET-OMat) chose its cut and starting positions, from which r²SCAN relaxed it. A reconstruction may have been missed, and no other thickness was tried.", "The values leave out spin–orbit coupling."], "caution": "The crystal's structure or ground state is in some doubt; see the notes after the results.", "values": {"surface_energy_J_per_m2": 1.63, "work_function_eV": 4.08, "tensile_surface_stress_averaged_over_directions_N_per_m": 1.2, "outer_atoms_move_out_from_slab_middle_A": {"Zr": -0.28}}, "structure": {"cell": {"a": 11.233, "c": 5.538}, "sites": [["Zr", "4b", 0, 0.5, 0.25], ["Zr", "16k", 0.077, 0.2146, 0], ["Al", "4a", 0, 0, 0.25], ["Sn", "8h", 0.1637, 0.6637, 0]], "relaxed_in": "r²SCAN", "starting_structure": "a calculated one from the Materials Cloud three-dimensional crystals database, as copied in the data set Massive Atomic Diversity", "slab": {"atoms": 32, "thickness_A": 11.2, "surface_cell": {"a": 5.54, "b": 11.23, "gamma": 90.0}}}, "ground_state": {"method": "r²SCAN", "program": "dft", "energy_above_hull_meV_per_atom": 0, "magnetic_order": "ferromagnetic", "kind_of_order_is_decided_in_this_method": false}, "notes_on_the_results": {"notes": ["The remaining notes are on the crystal's structure and ground state.", "The magnetic order is undecided, since the lowest states are too close to rank with confidence. DFT often gives a metal weak moments that the real one lacks, so this one's may not be real."]}, "run_times": {"this_property": ["The learned potential PET-OMat, first guess at the structure, which DFT may not use (16 atoms): 9 s on 4 vCPUs (Intel Xeon).", "The learned potential PET-OMat, screening and relaxations of candidate slabs, 4 runs (at most 96 atoms): from 67 s (1 face) to 2.9 min (12 faces) on 16 vCPUs (AMD EPYC), summing to 6.6 min.", "r²SCAN relaxation in a fixed cell (32 atoms, 28 k-points, spin-polarised, cell with vacuum, 6 steps): 2.1 min on 16 vCPUs (Intel Xeon 6975P-C).", "r²SCAN relaxation in a fixed cell (32 atoms, 49 k-points, spin-polarised, cell with vacuum, 4 steps): 9 s on one H100 GPU.", "r²SCAN single point, 4 runs (spin-polarised): from 3.9 min (32 atoms, 50 k-points, cell with vacuum) to 17 min (16 atoms, 900 k-points) on 4 vCPUs, summing to 39 min.", "r²SCAN single point (48 atoms, 49 k-points, spin-polarised, cell with vacuum): 17 s on one H100 GPU.", "r²SCAN single point (16 atoms, 686 k-points, spin-polarised): 3.0 min on 16 vCPUs (Intel Xeon).", "r²SCAN relaxation in a fixed cell (48 atoms, 25 k-points, spin-polarised, cell with vacuum, 5 steps): 16 s on one H100 GPU.", "Together these used 5.7 vCPU-hours and 42 s of an H100.", "These runs were for 3 cuts of its faces together."]}}